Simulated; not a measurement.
{"formula": "SnSiS3", "space_group": "P2_1/c", "property": "relaxed structure and formation energy", "method": {"name": "r²SCAN+rVV10", "program": "dft", "known_error": "On layered crystals in our tests, it missed measured formation enthalpies by 0.08 eV per atom and volumes by 1.9% on average. Its competing phases and elements may have used any of our builds. Put on one zero, their energies agreed within 0.13 meV per atom in nine of ten, but about one magnetic run in fifty ended in another state."}, "notes": ["A learned potential took the relaxation's first steps, and DFT finished it. No distortion of lower symmetry was looked for, except any that an order of spins or orbitals brings, so the crystal may be unstable against one.", "The values with spin–orbit coupling rest on a further run, with no atom moved. All the others leave it out.", "The hull is built from a list of measured and predicted phases of these elements, in the same method. Most of those were relaxed by a learned potential and then loosely by DFT, which in a few left the potential's cell as it was.", "A label such as S1 counts that element's sites, in the structure's order.", "The formation energy is relative to grey Sn, diamond Si and orthorhombic S₈.", "Our list of phases has no other structure of this formula, so none was compared.", "The gap in r²SCAN+rVV10 is typically 20 to 30% too narrow, by our tests."], "values": {"formation_energy_eV_per_atom": -0.666, "energy_above_hull_meV_per_atom": 0, "cohesive_energy_eV_per_atom": 4.17, "band_gap_eV": 2.03, "gap_is_direct": true, "least_direct_gap_eV": 2.03, "density_g_per_cm3": 3.34, "volume_Å3_per_atom": 24.12, "magnetic_order": "none", "formation_energy_with_spin_orbit_eV_per_atom": -0.661, "band_gap_with_spin_orbit_eV": 2.01, "least_direct_gap_with_spin_orbit_eV": 2.01, "dimensions_of_bonding": 2, "is_polar": false, "nearest_neighbours_Å": {"Si–S": 2.1, "Sn–S": 2.62}, "neighbours": {"Sn": "5 S at 2.62 to 3.13 Å [1 more S at 3.58 Å]", "Si": "4 S (1 at 2.10, 1 at 2.12 and 2 at 2.16 Å) [SiS₄ tetrahedron, angles 101 to 119°]", "S1": "1 Si at 2.10 Å and 3 Sn (1 at 2.74, 1 at 2.98 and 1 at 3.13 Å)", "S2": "1 Si at 2.12 Å and 2 Sn at 2.62 and 2.82 Å", "S3": "2 Si at 2.16 Å (104° apart)"}, "shortest_distances_of_other_pairs_Å": {"Si–Si": 3.4, "Sn–Si": 3.56}, "lowest_mixture_of_other_formulas": [{"formula": "SiS2", "space_group": "P2_1/c", "share_of_atoms": 0.6, "formation_energy_eV_per_atom": -0.753, "structure_is_from": "the Materials Project"}, {"formula": "SnS", "space_group": "Pnma", "share_of_atoms": 0.4, "formation_energy_eV_per_atom": -0.522, "structure_is_from": "the Materials Project"}], "energy_above_that_mixture_meV_per_atom": -5}, "structure": {"cell": {"a": 7.249, "b": 10.421, "c": 6.641, "beta": 105.9}, "sites": [["Sn", "4e", 0.134, 0.0671, 0.2861], ["Si", "4e", 0.3073, 0.7156, 0.4839], ["S", "4e", 0.0551, 0.6739, 0.9043], ["S", "4e", 0.2233, 0.5215, 0.4229], ["S", "4e", 0.4967, 0.7295, 0.7979]], "relaxed_in": "r²SCAN+rVV10", "before_relaxation": {"source": "a calculated one from the Alexandria database", "space_group": "P2_1/c", "cell": {"a": 7.717, "b": 10.622, "c": 6.705, "beta": 105.69}, "sites": [["Sn", "4e", 0.1256, 0.0677, 0.2837], ["Si", "4e", 0.2921, 0.7192, 0.481], ["S", "4e", 0.0558, 0.6693, 0.9017], ["S", "4e", 0.2112, 0.5269, 0.4266], ["S", "4e", 0.4723, 0.7354, 0.7916]]}}, "notes_on_the_results": {"notes": ["Through its 5 S, Sn shares edges with 2 Sn and 1 Si, and corners with 4 Sn (Sn–S–Sn 112 to 141°) and 3 Si. Through its 4 S, Si shares an edge with 1 Sn, and corners with 3 Sn and 2 Si (Si–S–Si 104°).", "The strongest bonds, judged by their lengths, form layers, and the shortest contact between those is Sn–S at 3.58 Å.", "The SiS₂ in the mixture lies 7 meV per atom below a measured form, which is in space group Ibam (COD 1010272).", "No moments survive from a start with parallel spins.", "The band gap is direct, at the zone-boundary point k = (0.5, 0, 0). Here k is in the reciprocal axes of the conventional cell."]}, "run_times": {"relaxation_and_ground_state": ["The learned potential PET-MAD, first guess at the structure, which DFT may not use (20 atoms): 10 s on 4 vCPUs (Intel Xeon).", "r²SCAN+rVV10 single point (20 atoms, 20 k-points, spin-polarised): 8 s on 16 vCPUs (AMD EPYC).", "r²SCAN+rVV10 single point (20 atoms, 12 k-points): 7 s on 4 vCPUs (AMD EPYC).", "r²SCAN+rVV10 relaxation, 2 runs (20 atoms): 15 s (20 k-points, 11 steps) and 15 s (90 k-points, 2 steps) on 16 vCPUs (AMD EPYC).", "r²SCAN+rVV10 single point with band energies, 4 runs (20 atoms, 20 k-points): from 7 s (bands at 10 k-points) to 18 s (bands at 78 k-points) on 16 vCPUs (AMD EPYC), summing to 43 s.", "r²SCAN+rVV10+SOC single point with band energies (20 atoms, 12 k-points, bands at 14 k-points): 18 s on 16 vCPUs (AMD EPYC).", "Together these used 28 vCPU-minutes."]}}